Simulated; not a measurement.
{"formula": "NbMoS4", "space_group": "P-6m2", "property": "altermagnetism and spin splitting", "method": {"name": "r²SCAN+rVV10", "program": "dft", "known_error": "Its classing of a given order agreed with a second analysis for all 137 antiferromagnets in our tests, so it is as sure as the calculated order and structure."}, "notes": ["In the calculated order, spins are parallel out to 3.26 Å, and opposed in all of the Nb–Nb pairs at 5.65 Å and in 2/3 at 6.52 Å. The real crystal's pattern can be another.", "The remaining notes are on the crystal's structure and ground state.", "r²SCAN+rVV10 can give a metal moments that are too large, or that the real one lacks, and can choose the wrong order."], "caution": "The crystal's structure or ground state is in some doubt; see the notes after the results.", "values": {"is_altermagnet": false, "largest_spin_moment_within_a_sphere_μB": 0.38}, "structure": {"cell": {"a": 3.26, "c": 12.185}, "sites": [["Nb", "1a", 0, 0, 0], ["Mo", "1b", 0, 0, 0.5], ["S", "2h", "1/3", "2/3", 0.13], ["S", "2i", "2/3", "1/3", 0.3748]], "relaxed_in": "r²SCAN+rVV10", "starting_structure": "a calculated one from the Open Quantum Materials Database"}, "ground_state": {"method": "r²SCAN+rVV10", "program": "dft", "energy_above_hull_meV_per_atom": 20, "magnetic_order": "antiferromagnetic"}, "notes_on_the_results": {"notes": ["It isn't an altermagnet, since a translation takes one spin's atoms to the other's, which makes the two spins' bands the same at every k-point. None of the orders that were searched is one.", "The remaining notes are on the crystal's structure and ground state.", "Another structure of this formula, one from the Materials Project in space group Pm, lies 7 meV per atom below the crystal.", "In its magnetic order, a distortion shifts atoms by up to 0.01 Å, which is averaged out in the structure that is given.", "The ground state's bands, in r²SCAN+rVV10, touch or overlap only slightly, and that functional can close a real gap."]}}